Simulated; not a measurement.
{"subject": "Segregation of H as an interstitial, at charge -1, to the Σ9 (221)[1-10] symmetric tilt boundary of Si (diamond)", "series": ["Guests as interstitials at the Σ9 (221)[1-10] symmetric tilt boundary of Si (diamond), in which the guest or its charge changes", "H as an interstitial, at charge -1, at the grain boundaries of Si (diamond), in which the boundary changes"], "method": "Plane-wave PAW r²SCAN, at a cutoff of 510 eV, with no spin–orbit coupling, zero-point energy or entropy. The periodic cell has 204 sites and one guest for every 1.33 nm² of the boundary, 11.5 Å from its images. Its size is fixed, and its second boundary is 15.5 Å away. The learned potential PET-MAD proposed forms at the boundary from 93 starts, and another from 192 more. r²SCAN relaxed 28 of those forms, mostly the likeliest to be lowest, and then 6 distortions of its lowest. The perfect crystal, in a cell of 216 sites, was searched likewise. Throughout, the perfect crystal included, the guest is an added atom. It may prefer another sort of site, which isn't compared here. A guest beside a vacancy wasn't tried, and a large one may lie lower there. Relaxations ran to 0.015 eV/Å, looser than the program's default, on 4 k-points with a Gaussian smearing of 0.01 eV. Each energy is a single point, with a search for lower electronic states, extrapolated to no smearing. The other cells' meshes are about as dense. The other methods are such single points on r²SCAN's lowest structures, scaled to their own volume of Si: HSE06 (480 eV, lengths × 0.999), DD-PBE0 (480 eV, lengths × 1.0024) and PBEsol (480 eV, lengths × 0.9978). DD-PBE0 is the dielectric-dependent hybrid, with 8.5% of exact exchange, from r²SCAN's ε∞ of the crystal. The hybrids' search is the program's lighter one, without its test of stability. The cell's charge is fixed, on a uniform background. No energy or level is corrected for its images, whose effect only partly cancels between sites, and the boundary has no space charge of its own. Levels are one-electron energies, averaged over the k-points and counted from the perfect crystal's valence edge in the same method. Up to four near the gap are listed, if they lie in it or have a fifth of their weight near the guest. Neighbours are an element's atoms up to 1.25 times as far as its nearest. A Bader charge is left out where the program warned that the basins are ill-defined. A segregation energy is a form's energy less that of the guest's lowest form in the perfect crystal, so a negative one means that the boundary binds it. For that, the perfect crystal's form was copied to places in the middle of a grain of the same cell and relaxed there, and their mean is the zero. The other methods take one copy, and are corrected by how far that lies from the mean in r²SCAN. Whether the guest would dissolve or precipitate isn't tested.", "known_errors": "In our tests on 11 cases in semiconductors, twice the area moved the lowest segregation energy by 0.02 eV on average (5% of the mean size, and at most 0.15 eV). Harder searches on other potentials found a form over 0.05 eV lower, in the bulk or at the boundary, in none of 20 random cases.", "lab_check": "Too few measurements could be compared to pass or fail our segregation energies in semiconductors. The mean error of r²SCAN was 0.62 eV for 3 enthalpies in polycrystalline Si (52% of their size, with all of ours too weakly bound). The median of three of our higher-energy boundaries stood for a polycrystal.", "clean_boundary": {"method": "r²SCAN", "crystal": "diamond", "sigma": 9, "disorientation_deg": 38.94, "energy_J_m2": 0.226, "excess_volume_A": 0.08, "roomiest_hole_radius_A": 2.63, "roomiest_hole_radius_in_the_bulk_A": 2.36, "repeat_in_coincidence_cells": 1, "found_by": "A search of 747 trials on interatomic potentials, ranked by the learned PET-MAD, varied the grains' slide, the boundary's number of atoms and its repeat, at the crystal's composition. r²SCAN relaxed the lowest candidates, and this is the lowest of those that ended soundly, or the simplest that ties with it."}, "gap_of_the_perfect_crystal_eV": {"r²SCAN": 0.77, "HSE06": 1.14, "DD-PBE0": 0.99, "PBEsol": 0.47}, "doubts": ["Some of these results are doubtful; see the notes after them."], "in_the_perfect_crystal": [{"form": "interstitial", "r²SCAN": {"nearest_site_of_the_clean_cell_A": 2.02, "guest_to_neighbours_A": {"Si": [1.7]}, "guest_Voronoi_volume_A3": 13.9, "largest_move_of_the_host_A": 0.33, "guest_Bader_charge_e": -0.56, "levels": [{"eV": 0.11, "filling": 1.0, "share_on_the_guest": 0.16, "share_within_3.2_A": 0.4}]}}, {"form": "interstitial", "note": "An electron or hole lies mostly in the host's states.", "r²SCAN": {"nearest_site_of_the_clean_cell_A": 1.18, "guest_to_neighbours_A": {"Si": [1.62, 1.62]}, "guest_Voronoi_volume_A3": 18.7, "largest_move_of_the_host_A": 0.44, "cell_moment_muB": 0.77, "levels": [{"eV": 0.73, "filling": 1.0, "share_on_the_guest": 0.06, "share_within_3.2_A": 0.4}], "above_the_lowest_eV": 0.45}}], "in_a_grains_middle": [{"form": "interstitial", "r²SCAN": {"nearest_site_of_the_clean_cell_A": 2.02, "guest_to_neighbours_A": {"Si": [1.7]}, "guest_Voronoi_volume_A3": 13.8, "largest_move_of_the_host_A": 0.32, "guest_Bader_charge_e": -0.56, "levels": [{"eV": 0.21, "filling": 1.0, "share_on_the_guest": 0.17, "share_within_3.2_A": 0.42}], "copies_from_their_mean_eV": [-0.08, -0.02, -0.02, 0.01, 0.02, 0.08]}, "HSE06": {"levels": [{"eV": 0.3, "filling": 1.0, "share_on_the_guest": 0.18, "share_within_3.2_A": 0.44}]}}], "at_the_boundary": [{"form": "interstitial, 1.2 Å from the plane", "such_places_per_nm2": 9.0, "r²SCAN": {"nearest_site_of_the_clean_cell_A": 2.05, "guest_to_neighbours_A": {"Si": [1.61]}, "guest_Voronoi_volume_A3": 17.4, "largest_move_of_the_host_A": 0.44, "guest_Bader_charge_e": -0.64, "levels": [{"eV": 0.46, "filling": 1.0, "share_on_the_guest": 0.12, "share_within_3.2_A": 0.38}], "segregation_energy_eV": -0.26}, "HSE06": {"levels": [{"eV": 0.54, "filling": 1.0, "share_on_the_guest": 0.12, "share_within_3.2_A": 0.39}]}}, {"form": "interstitial, 0.3 Å from the plane", "such_places_per_nm2": 4.5, "r²SCAN": {"nearest_site_of_the_clean_cell_A": 2.09, "guest_to_neighbours_A": {"Si": [1.61]}, "guest_Voronoi_volume_A3": 17.5, "largest_move_of_the_host_A": 0.48, "levels": [{"eV": 0.4, "filling": 1.0, "share_on_the_guest": 0.12, "share_within_3.2_A": 0.36}], "segregation_energy_eV": -0.25}}, {"form": "interstitial, 1.2 Å from the plane", "such_places_per_nm2": 4.5, "r²SCAN": {"nearest_site_of_the_clean_cell_A": 2.17, "guest_to_neighbours_A": {"Si": [1.59]}, "guest_Voronoi_volume_A3": 17.0, "largest_move_of_the_host_A": 0.58, "guest_Bader_charge_e": -0.65, "levels": [{"eV": 0.09, "filling": 1.0, "share_on_the_guest": 0.12, "share_within_3.2_A": 0.31}], "segregation_energy_eV": -0.18}}, {"form": "interstitial, 0.9 Å from the plane", "such_places_per_nm2": 9.0, "r²SCAN": {"nearest_site_of_the_clean_cell_A": 2.08, "guest_to_neighbours_A": {"Si": [1.61]}, "guest_Voronoi_volume_A3": 16.8, "largest_move_of_the_host_A": 0.47, "guest_Bader_charge_e": -0.64, "levels": [{"eV": 0.39, "filling": 1.0, "share_on_the_guest": 0.12, "share_within_3.2_A": 0.38}], "segregation_energy_eV": -0.13}}, {"form": "interstitial, 3.8 Å from the plane", "such_places_per_nm2": 4.5, "r²SCAN": {"nearest_site_of_the_clean_cell_A": 2.0, "guest_to_neighbours_A": {"Si": [1.67]}, "guest_Voronoi_volume_A3": 13.8, "largest_move_of_the_host_A": 0.34, "levels": [{"eV": 0.35, "filling": 1.0, "share_on_the_guest": 0.14, "share_within_3.2_A": 0.42}], "segregation_energy_eV": -0.04}}, {"form": "interstitial, 4.6 Å from the plane", "such_places_per_nm2": 4.5, "r²SCAN": {"nearest_site_of_the_clean_cell_A": 1.96, "guest_to_neighbours_A": {"Si": [1.63]}, "guest_Voronoi_volume_A3": 13.7, "largest_move_of_the_host_A": 0.33, "guest_Bader_charge_e": -0.61, "levels": [{"eV": 0.34, "filling": 1.0, "share_on_the_guest": 0.15, "share_within_3.2_A": 0.41}], "segregation_energy_eV": 0.0}}], "lowest_form": {"segregation_energy_eV": {"r²SCAN": -0.26, "HSE06": -0.22, "DD-PBE0": -0.19, "PBEsol": -0.14}, "agreement": "The methods agree on the sign. In r²SCAN, HSE06, DD-PBE0 and PBEsol the boundary binds the guest. They span 0.12 eV, or 46% of the largest."}, "structure": {"about": "The lowest form at the boundary, relaxed in r²SCAN, in Å, from the guest outwards. The boundary is normal to z.", "cell": [[11.549, 0.0, 0.0], [0.0, 11.549, 0.0], [0.0, 0.0, 31.003]], "atoms": "H 0.00 0.00 0.00; Si -1.17 0.88 -0.66; Si -1.53 1.55 1.57; Si -1.49 -0.92 -2.14; Si 0.49 2.32 -1.46; Si 0.44 -2.20 -1.68; Si 2.41 1.13 -0.86; Si 0.43 -1.61 2.45; Si 0.44 -2.98 0.55; Si 2.36 1.50 1.49; Si 2.36 -0.89 -2.08; Si -1.48 -0.34 2.90; Si 0.44 2.81 1.93; Si 2.36 -0.36 2.87; Si -3.24 2.20 -1.43; Si 0.45 4.15 0.00; Si -3.41 -2.19 -1.68; Si -3.40 -1.61 2.48; Si -3.40 -2.97 0.55; Si -1.48 -4.29 0.97; Si -1.50 -0.24 -4.42; Si 0.43 2.98 -3.67; Si -3.45 2.84 1.93; Si 2.36 -0.24 -4.39; Si 2.37 -4.29 0.97; Si 0.44 1.01 -4.95; Si 4.29 -2.18 -1.67; Si 4.34 2.31 -1.46; Si 0.45 -4.11 -3.07; Si 4.29 -1.62 2.47; Si 0.44 -3.43 3.93; Si 4.30 -2.98 0.55; Si -3.40 4.10 -0.05; Si -1.48 0.38 5.14; Si -5.26 1.14 -0.87; Si 4.29 2.80 1.91; Si 0.45 3.60 4.15; Si -1.49 5.39 -0.41; Si 2.37 0.38 5.12; Si -5.33 1.49 1.49; Si -3.41 2.96 -3.62; Si -5.33 -0.89 -2.08; Si 0.44 1.69 5.55; Si -1.48 -4.65 3.33; Si 2.38 5.40 -0.41; Si 4.31 4.15 -0.01; Si -1.50 4.25 -4.06; Si -5.33 -0.36 2.88; Si -3.42 1.03 -4.95; Si -3.41 -4.11 -3.07; Si 2.37 -4.65 3.33; Si -1.48 -5.41 -2.66; Si -3.40 -3.45 3.93; Si 2.37 4.24 -4.06; Si -1.48 -2.15 -5.79; Si 0.44 -3.45 -5.34; Si 4.30 2.97 -3.68; Si 2.37 -5.41 -2.66; Si -3.42 3.61 4.15; Si 2.36 -2.15 -5.78; Si 4.29 1.01 -4.95; Si 4.29 -4.10 -3.07; Si -3.41 1.69 5.55; Si 4.29 -3.45 3.93; Si 0.44 -2.79 6.15; Si -1.48 4.89 4.57; Si -1.48 -1.51 6.55; Si -5.32 -4.29 0.97; Si -5.33 -0.24 -4.39; Si 4.29 3.60 4.14; Si 2.37 4.89 4.58; Si 2.37 -1.51 6.54; Si 4.29 1.69 5.54; Si -3.41 -3.45 -5.35; Si -5.33 0.38 5.12; Si 0.44 1.66 -7.23; Si -3.41 -2.79 6.15; Si -5.31 5.39 -0.42; Si 4.29 -3.44 -5.34; Si -5.33 -4.65 3.33; Si -5.32 4.24 -4.07; Si 4.29 -2.79 6.15; Si -5.33 -5.41 -2.66; Si -1.49 4.89 -6.30; Si -5.33 -2.15 -5.78; Si -3.41 1.67 -7.23; Si 0.44 2.34 7.82; Si 2.37 4.89 -6.30; Si -1.48 -1.50 -8.07; Si -1.49 2.96 -7.67; Si 2.36 -1.49 -8.06; Si 2.36 2.96 -7.67; Si 4.29 1.66 -7.23; Si -5.33 -1.50 6.54; Si -5.34 4.90 4.58; Si 0.44 -5.38 -6.70; Si 0.44 -0.24 -8.62; Si 0.44 -4.75 7.43; Si -3.41 2.34 7.82; Si -1.48 5.54 6.87; Si -1.48 -0.88 8.80; Si 2.37 -0.87 8.79; Si 2.37 5.55 6.88; Si -1.48 3.64 8.26; Si 0.44 0.41 9.19; Si 4.29 2.34 7.82; Si -3.41 -5.38 -6.71; Si -3.41 -0.24 -8.62; Si 2.37 3.64 8.26; Si -3.41 -4.75 7.43; Si -5.33 4.89 -6.31; Si 4.29 -5.38 -6.71; Si 4.29 -0.24 -8.62; Si -5.33 -1.50 -8.06; Si -5.34 2.96 -7.67; Si -3.41 0.41 9.19; Si 4.29 -4.74 7.44; Si -1.49 -3.46 -9.35; Si 0.44 -4.74 -8.95; Si 4.29 0.41 9.19; Si 2.36 -3.46 -9.34; Si -5.33 -0.87 8.79; Si -5.34 5.55 6.88; Si -5.34 3.64 8.26; Si 0.44 -4.10 9.71; Si -1.48 -2.81 10.16; Si -1.49 3.62 -9.94; Si -3.41 -4.74 -8.95; Si 2.36 -2.80 10.15; Si 2.36 3.62 -9.95; Si 0.44 0.42 -10.93; Si 4.29 -4.74 -8.95; Si -3.41 -4.10 9.71; Si -5.34 -3.46 -9.34; Si 4.29 -4.10 9.72; Si -3.41 0.42 -10.92; Si -1.48 4.29 10.54; Si 0.44 4.92 -10.36; Si 0.44 1.04 11.43; Si -1.49 1.71 -11.35; Si 2.37 4.29 10.54; Si 2.36 1.71 -11.35; Si 4.29 0.42 -10.93; Si -5.33 -2.80 10.15; Si -5.34 3.62 -9.95; Si -3.41 4.92 -10.37; Si -3.41 1.04 11.43; Si -1.48 -2.80 -11.56; Si 2.36 -2.80 -11.56; Si -1.48 2.32 11.82; Si 4.29 4.92 -10.37; Si 4.29 1.04 11.43; Si 0.44 -1.59 -12.16; Si 2.37 2.32 11.82; Si 0.44 5.54 11.10; Si -5.33 4.29 10.54; Si -5.34 1.71 -11.35; Si -1.48 -2.15 12.43; Si -3.41 -1.59 -12.16; Si 2.36 -2.15 12.43; Si -3.41 5.54 11.10; Si 0.44 -0.85 12.85; Si 4.29 -1.59 -12.16; Si -5.34 -2.80 -11.56; Si 4.29 5.54 11.11; Si -5.33 2.32 11.82; Si -3.41 -0.85 12.85; Si 4.29 -0.85 12.85; Si -5.33 -2.15 12.43; Si 0.44 5.66 -12.61; Si -1.49 2.50 -13.58; Si -1.49 -4.62 -13.02; Si 2.36 2.50 -13.58; Si 2.36 -4.62 -13.02; Si -3.41 5.66 -12.61; Si -1.48 2.98 14.04; Si 0.44 -5.36 13.41; Si 4.29 5.67 -12.61; Si -1.48 -4.06 13.84; Si 0.44 3.81 -14.00; Si 2.37 2.98 14.04; Si 2.36 -4.06 13.83; Si 0.44 -1.96 -14.52; Si -5.34 2.50 -13.58; Si -5.34 -4.62 -13.02; Si -3.41 -5.36 13.41; Si -3.41 3.81 -14.00; Si -3.41 -1.96 -14.52; Si 4.29 -5.36 13.41; Si 0.44 -0.11 15.09; Si 4.29 3.81 -14.00; Si 0.44 4.18 14.65; Si 4.29 -1.96 -14.52; Si -5.33 2.98 14.04; Si -1.49 -3.28 -14.94; Si -5.33 -4.06 13.84; Si -3.41 -0.11 15.09; Si 2.36 -3.28 -14.94; Si -3.41 4.18 14.65; Si -1.49 1.15 15.50; Si 4.29 -0.11 15.09; Si 2.36 1.15 15.50; Si 4.29 4.19 14.65; Si -5.34 -3.28 -14.94; Si -5.34 1.15 15.50"}, "notes_on_the_results": {"doubts": ["The copies in a grain's middle span 0.16 eV, so it's unlike the perfect crystal, and the zero is rough."]}, "run_times": ["relaxations with the learned potential PET-MAD, which propose the guest's sites, 2 runs (204 to 216 atoms): 277 to 378 s each on 16 vCPUs (AMD EPYC).", "r²SCAN relaxation, 69 runs (204 to 217 atoms): 120 to 875 s each on 8 vCPUs (AMD EPYC, AMD EPYC 9755, Intel Xeon, Intel Xeon 6975P-C).", "drawing starts for a learned potential, 2 runs (204 to 216 atoms): 4 to 8 s each on 4 vCPUs (AMD EPYC).", "relaxations with a learned potential, and not DFT, 2 runs (205 to 217 atoms): 8 to 17 s each on one shared H100.", "r²SCAN single point, with a search for lower electronic states, in the DFT code, 8 runs (204 to 216 atoms): 274 to 1,144 s each on 16 vCPUs (AMD EPYC, AMD EPYC 9755, Intel Xeon, Intel Xeon 6975P-C, Intel Xeon Platinum 8488C).", "r²SCAN single point, with a search for lower electronic states, in the DFT code, 2 runs (217 atoms): 20 to 33 s each on one H200.", "r²SCAN band edges of the perfect crystal (2 atoms): 3 s on 16 vCPUs (AMD EPYC).", "HSE06 stresses of the perfect crystal, for its lattice, in the DFT code (2 atoms): 7 s on 16 vCPUs (AMD EPYC).", "HSE06 single point, with a search for lower electronic states, in the DFT code, 3 runs (204 to 205 atoms): 42 to 47 s each on one H100.", "HSE06 band edges of the perfect crystal (2 atoms): 5 s on 16 vCPUs (AMD EPYC).", "r²SCAN electronic permittivity of the perfect crystal (2 atoms): 3 s on 16 vCPUs (AMD EPYC).", "DD-PBE0 stresses of the perfect crystal, for its lattice, in the DFT code (2 atoms): 12 s on 16 vCPUs (AMD EPYC).", "DD-PBE0 single point, with a search for lower electronic states, in the DFT code, 3 runs (204 to 205 atoms): 47 to 50 s each on one H100.", "DD-PBE0 band edges of the perfect crystal (2 atoms): 6 s on 16 vCPUs (AMD EPYC).", "PBEsol stresses of the perfect crystal, for its lattice, in the DFT code (2 atoms): 3 s on 16 vCPUs (AMD EPYC).", "PBEsol single point, with a search for lower electronic states, in the DFT code, 3 runs (204 to 205 atoms): 14 to 19 s each on one H100.", "PBEsol band edges of the perfect crystal (2 atoms): 3 s on 16 vCPUs (AMD EPYC).", "r²SCAN single point, with a search for lower electronic states, in the DFT code, 6 runs (205 atoms): 21 to 30 s each on one H100."]}